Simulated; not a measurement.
{"formula": "Ag2MgSnSe4", "space_group": "I-4", "property": "band gap", "method": {"name": "HSE06, without phonons or spin–orbit coupling, but for the values that name the coupling", "program": "dft", "known_error": "In our tests on 80 compounds of Cu or Ag, HSE06 missed the measured gap by 0.35 eV on average, and was usually too narrow."}, "notes": ["The change that spin–orbit coupling makes to the gap is from HSE06 made self-consistent with it."], "values": {"band_gap_eV": 1.31, "gap_type": "direct", "valence_top_at": "Γ", "conduction_bottom_at": "Γ", "least_direct_gap_eV": 1.31, "band_gap_with_spin_orbit_eV": 1.25, "least_direct_gap_with_spin_orbit_eV": 1.25}, "structure": {"cell": {"a": 6.074, "c": 11.695}, "sites": [["Ag", "2a", 0, 0, 0], ["Ag", "2c", 0, 0.5, 0.25], ["Mg", "2b", 0, 0, 0.5], ["Sn", "2d", 0, 0.5, 0.75], ["Se", "8g", 0.2378, 0.2527, 0.6245]], "relaxed_in": "r²SCAN+rVV10", "starting_structure": "a calculated one from the Alexandria database"}, "ground_state": {"method": "r²SCAN+rVV10", "program": "dft", "energy_above_hull_meV_per_atom": 19, "band_gap_eV": 0.73, "band_gap_with_spin_orbit_eV": 0.7, "magnetic_order": "none"}, "run_times": {"this_property": ["HSE06 single point, 2 runs (8 atoms): 13 s (16 k-points) and 1.8 min (75 k-points) on 16 vCPUs.", "HSE06+SOC single point (8 atoms, 16 k-points): 69 s on 16 vCPUs (AMD EPYC).", "Together these used 50 vCPU-minutes."]}}